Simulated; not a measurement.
{"formula": "C15H12ClN3O5", "space_group": "P2_1", "property": "refractive index and optical absorption", "method": {"name": "r²SCAN+rVV10 by independent particles, moved to HSE06's gap, without excitons, local fields, phonons or spin–orbit coupling", "program": "dft", "known_error": "In our tests on three crystals of molecules or rare-gas atoms the refractive index was 6 to 9% too high, partly because their relaxed cells are denser than the measured ones."}, "notes": ["Local fields, which are strong in a molecule or a molecular ion, would lower the index most along its bonds, and can halve the birefringence, though they hardly changed a carbonate's.", "The onsets rest on HSE06's gap, which is too narrow in such crystals, and leave out excitons, which lower a real edge and so take back much of that error, or reverse it. In our two tests, that gap lay 0.3 and 0.4 eV above the measured edge of absorption.", "Coordinates of k are in the reciprocal axes of the conventional cell."], "caution": "The crystal's structure or ground state is in some doubt; see the notes after the results.", "structure": {"cell": {"a": 4.729, "b": 6.033, "c": 24.817, "beta": 94.97}, "sites": [["C", "2a", -0.0067, 0, 0.4048], ["C", "2a", 0.013, 0.7694, 0.3229], ["C", "2a", 0.0829, 0.1781, 0.4372], ["C", "2a", 0.1177, 0.958, 0.3568], ["C", "2a", 0.1564, 0.2302, 0.1899], ["C", "2a", 0.2192, 0.4264, 0.9758], ["C", "2a", 0.2255, 0.4377, 0.2154], ["C", "2a", 0.2965, 0.3141, 0.4208], ["C", "2a", 0.295, 0.1589, 0.1456], ["C", "2a", 0.3466, 0.7213, 0.9213], ["C", "2a", 0.3316, 0.0976, 0.3412], ["C", "2a", 0.4216, 0.277, 0.373], ["C", "2a", 0.4491, 0.003, 0.853], ["C", "2a", 0.4252, 0.5724, 0.1917], ["C", "2a", 0.5074, 0.7926, 0.876], ["H", "2a", -0.0111, 0.2112, 0.4747], ["H", "2a", 0.0494, 0.9135, 0.7254], ["H", "2a", -0.0049, 0.4502, 0.9631], ["H", "2a", 0.174, 0.3918, 0.5835], ["H", "2a", 0.2676, 0.2507, 0.9797], ["H", "2a", 0.243, -0.0027, 0.1288], ["H", "2a", 0.2699, 0.5137, 0.0138], ["H", "2a", 0.2982, 0.1098, 0.8708], ["H", "2a", 0.4116, 0.7068, 0.2981], ["H", "2a", 0.428, 0.07, 0.3037], ["H", "2a", 0.4139, 0.887, 0.6389], ["H", "2a", 0.4803, 0.7324, 0.2092], ["O", "2a", 0.0934, 0.4047, 0.8134], ["O", "2a", 0.1889, 0.6461, 0.753], ["O", "2a", 0.1848, 0.8415, 0.9432], ["O", "2a", 0.2248, 0.1853, 0.6751], ["O", "2a", 0.3913, 0.5085, 0.9348], ["N", "2a", 0.0518, 0.5858, 0.7913], ["N", "2a", 0.1137, 0.5003, 0.2609], ["N", "2a", 0.1969, 0.6889, 0.2886], ["Cl", "2a", 0.4159, 0.5352, 0.4614]], "relaxed_in": "r²SCAN+rVV10", "starting_structure": "a measured one from the Crystallography Open Database"}, "values": {"refractive_index_at_long_wavelengths": 1.9, "electronic_permittivity": 3.61, "refractive_index_at_589_nm": 2.08, "refractive_index_at_589_nm_by_polarisation": {"at 42° from a": 1.81, "along b": 2.19, "at 37° from c": 2.21}, "birefringence_at_long_wavelengths": 0.381, "birefringence_at_589_nm": 0.392, "abbe_number": null, "onset_of_direct_absorption_at_1_per_μm_eV": 2.39, "onset_above_band_gap_eV": 0.01, "onset_of_direct_absorption_at_10_per_μm_eV": 2.45, "direct_absorption_at_589_nm_per_μm": 0, "efficiency_of_an_ideal_solar_cell_0.5_μm_thick_by_direct_absorption_percent": 14.0}, "ground_state": {"method": "r²SCAN+rVV10", "program": "dft", "energy_above_hull_meV_per_atom": 358, "magnetic_order": "none"}, "notes_on_the_results": {"notes": ["Every transition is moved up by 0.70 eV, which makes the least direct gap 2.39 eV, as in HSE06. That is also its band gap, to within 0.02 eV.", "The transition across r²SCAN+rVV10's least direct gap, at the zone-boundary point k = (0.5, 0.5, −0.5), is weak: its Kane energy 2|p|²/m is 0.41 eV, as a mean over polarisations. Several states lie at each end, and the Kane energy is summed over those at one end. The first transition at that point whose mean Kane energy is 1 eV or more lies 1.08 eV higher. But absorption is strong just above that gap, so the transition across the least direct gap doesn't describe the edge.", "Some polarisation reaches 1 per μm at 2.39 eV, and each has done so by 2.97 eV. But they don't all reach it at once until 3.67 eV.", "Up to 9 eV, the mean ε₂, smoothed by 0.1 eV, has 7 peaks, of which the lowest in energy and the most prominent are 1.3 at 2.5 eV, 2.8 at 4.0 eV, 4.2 at 4.4 eV and 2.4 at 5.8 eV.", "The mean index doesn't rise from 656 nm to 486, where it is 2.02 and 1.98, so it has no Abbe number.", "Sunlight (AM1.5G) offers 7.8 mA/cm² above the band gap of 2.38 eV, of which a film 500 nm thick on a mirror, with no reflection at its front, absorbs 7.3. With only the radiative loss of a perfect absorber with that gap, a film's efficiency would be 14.0%.", "The remaining notes are on the crystal's structure and ground state.", "In our tests on crystals of molecules, so narrow a gap in r²SCAN+rVV10 was typically 25 to 40% narrower than HSE06's, which may itself be too narrow."]}, "run_times": {"this_property": ["HSE06 single point with band energies (72 atoms, 18 k-points, bands at 7 k-points): 2.1 min on 32 vCPUs (Intel Xeon).", "r²SCAN+rVV10 single point with independent-particle optics (72 atoms, 24 k-points, 12-point k-mesh for the optics, 296 bands, k·p interpolation between the k-points): 98 s on 16 vCPUs (Intel Xeon).", "r²SCAN+rVV10 single point with independent-particle optics (72 atoms, 24 k-points, 1 k-point for the optics, 93 empty bands): 70 s on 16 vCPUs (Intel Xeon).", "Together these used 1.8 vCPU-hours."]}}